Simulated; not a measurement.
{"formula": "V2Rh3Pt3", "space_group": "Pm", "property": "electric field gradients and quadrupole couplings", "method": {"name": "r²SCAN", "program": "dft", "known_error": "These runs use the DFT code's usual PAW data, as the ground state did."}, "notes": ["The gradients are for atoms at rest. Vzz is the tensor's principal value of largest size. A coupling is the size of eQVzz/h, for the isotope's tabulated quadrupole moment Q (Stone, IAEA, INDC(NDS)-0833, 2021). A site's number counts its element's sites in the structure's order.", "Spin–orbit coupling is left out, which can move the gradients at and beside Pt. In our tests it moved some heavy elements' by next to nothing, and Bi's in Bi₂Se₃ by over half.", "The gradients are those of the magnetic state, whose order, uneven filling of the orbitals or slight distortion can give a site a gradient or an asymmetry that the structure's symmetry forbids. Where it makes a site's atoms differ, the largest is given. An NQR line leaves out the hyperfine field of that order, which would split it."], "caution": "The crystal's structure or ground state is in some doubt; see the notes after the results.", "values": {"sites": {"V1": {"Vzz_1e21_V_per_m2": -1.29, "asymmetry": 0.34, "isotope": "51V", "quadrupole_coupling_size_MHz": 1.63, "highest_NQR_line_MHz": 0.344}, "V2": {"Vzz_1e21_V_per_m2": -1.48, "asymmetry": 0.17, "isotope": "51V", "quadrupole_coupling_size_MHz": 1.86, "highest_NQR_line_MHz": 0.398}, "Rh1": {"Vzz_1e21_V_per_m2": 2.7, "asymmetry": 0.02}, "Rh2": {"Vzz_1e21_V_per_m2": 2.74, "asymmetry": 0.13}, "Rh3": {"Vzz_1e21_V_per_m2": 2.22, "asymmetry": 0.15}, "Pt1": {"Vzz_1e21_V_per_m2": 5.69, "asymmetry": 0.39, "Vzz_axis": "towards a neighbouring V"}, "Pt2": {"Vzz_1e21_V_per_m2": 5.26, "asymmetry": 0.39, "Vzz_axis": "along c (towards a neighbouring V)"}, "Pt3": {"Vzz_1e21_V_per_m2": 4.83, "asymmetry": 0.51, "Vzz_axis": "towards a neighbouring V"}}}, "structure": {"cell": {"a": 5.438, "b": 4.348, "c": 5.46, "beta": 119.63}, "sites": [["V", "1a", 0, 0, 0], ["V", "1b", 0.3322, 0.5, 0.6805], ["Rh", "1a", 0.0037, 0, 0.5118], ["Rh", "1a", 0.5004, 0, 1.0032], ["Rh", "1b", 0.8395, 0.5, 0.6785], ["Pt", "1a", 0.502, 0, 0.5132], ["Pt", "1b", 0.3309, 0.5, 0.1728], ["Pt", "1b", 0.8374, 0.5, 0.1767]], "relaxed_in": "r²SCAN", "starting_structure": "a calculated one from the Open Quantum Materials Database"}, "ground_state": {"method": "r²SCAN", "program": "dft", "energy_above_hull_meV_per_atom": 1, "magnetic_order": "ferrimagnetic", "kind_of_order_is_decided_in_this_method": false}, "notes_on_the_results": {"notes": ["By Löwdin's projections in the DFT code, Pt1's d orbitals hold 8.87 electrons, and dxy + dx²−y² − (dxz + dyz)/2 − dz² is 0.00, with z along the axis of Vzz; Pt2's d orbitals hold 8.88 electrons, and dxy + dx²−y² − (dxz + dyz)/2 − dz² is −0.01, with z along the axis of Vzz; Pt3's d orbitals hold 8.87 electrons, and dxy + dx²−y² − (dxz + dyz)/2 − dz² is −0.01, with z along the axis of Vzz. These counts move charge from anions to cations, so they compare only between sites with like neighbours, and to about 0.03 electron. A positive imbalance makes Vzz more positive, but uneven p orbitals, which aren't counted, often outweigh it.", "The gradient at Pt1, Pt2 and Pt3 is what is left of large parts that cancel.", "At V1, V2, Rh1, Rh2 and Rh3, a coarser mesh of k-points may change the gradient by up to a quarter, or by 0.04 × 10²¹ V/m² where it is small.", "We haven't compared a gradient at Pt1, Pt2 and Pt3 with measurement, so the known error doesn't cover it.", "The remaining notes are on the crystal's structure and ground state.", "DFT often gives a metal weak moments that the real one lacks, so this one's may not be real."]}, "run_times": {"this_property": ["r²SCAN single point with electric field gradients (8 atoms, 3,510 k-points, spin-polarised): 3.6 min on 16 vCPUs (Intel Xeon).", "r²SCAN single point with electric field gradients on a coarser k-mesh as a check (8 atoms, 1,728 k-points, spin-polarised): 2.2 min on 16 vCPUs (Intel Xeon).", "r²SCAN single point (8 atoms, 900 k-points, spin-polarised): 2.6 min on 16 vCPUs (AMD EPYC).", "Together these used 2.2 vCPU-hours."]}}